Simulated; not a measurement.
{"material": "amorphous SiO₂/largely crystalline HfO₂ with an oxide layer of 75% Be and 25% Sr", "family": "dipole layers between amorphous silica and largely crystalline hafnia", "design": {"dopant": "Be", "codopant": "Sr", "share": 25}, "added_cations_1e14_per_cm2": {"Be": 5.44, "Sr": 1.81}, "method": "Learned potentials made this structure. NEP89 quenched the two films, and PET-MAD relaxed them, and then, with every mass set to 25 u, melted the middle of the stack at 5000 K, held it at 3200 K for 4.5 ps, cooled it to 1400 K in 9 ps and then to 100 K, and relaxed it. r²SCAN at 500 eV (PAW, Γ point, dipole correction) then relaxed it for up to 12 steps, towards 0.12 eV/Å. Atoms tagged 0 stayed where the potentials put them, and those tagged 2 moved as one body. The undoped stacks' and crystalline oxides' values were calculated beforehand in the DFT code, with the same PAW files. A threshold shift is the vacuum step of a blank, which is the same stack with a layer of HfO₂, less this stack's.", "check_against_measurements": "This method missed its check: for six elements, differences between mean shifts were 0.32 V off, where 0.25 was allowed and predicting no change gives 0.44. That supports a large change's direction, and not its size. The other quantities are unchecked. No measured shift was compared for Be. Measured with Sr alone, in other stacks: the most negative of five caps of unknown dose (Kirsch et al., Applied Physics Letters, 2008), whose shifts were 0.25 to 0.6 V in size (Sivasubramani et al., VLSI Symposium 2007).", "limits": "There is no silicon channel, gate metal or fixed charge, and the layer was put at the interface by hand. The potentials have no explicit long-range electrostatics. PET-MAD's energies favour large dipoles more than r²SCAN's do, so it probably exaggerates differences between layers. The slab's free faces can set its gap. The melt's height is fixed by an assumed volume for each oxide, which the added thickness mostly repeats.", "note": "This is one small glass. Its step scatters from glass to glass by 0.6 to 1.2 V, depending on the layer, so only the mean of many is a prediction. A state's shares are as the DFT code divides it among the atoms, and another division would give other shares.", "zero_of_the_shifts": "The blank only adds HfO₂ to HfO₂, which should shift nothing, yet its vacuum step lies 0.26 ± 0.05 V from that of the stack with no layer, for an unknown cause. So the zero of these shifts is unsure by about that much, and those from the blank were mostly more negative than the measured ones.", "threshold_shift_of_all_cells_V": {"mean": -0.321, "standard_error": 0.072, "cells": 128, "mean_from_the_stack_with_no_layer": -0.056}, "r2SCAN": {"vacuum_step_hafnia_less_silica_eV": -1.995, "slab_gap_eV": 3.485, "highest_filled_state_shares": {"Si": 0.04, "O": 0.94, "Hf": 0.0, "Be": 0.0, "Sr": 0.02}, "lowest_empty_state_shares": {"Si": 0.0, "O": 0.41, "Hf": 0.58, "Be": 0.01, "Sr": 0.01}, "threshold_shift_V": 0.379, "largest_force_left_eV_per_angstrom": 0.109, "dopants": {"Be": {"effective_coordination_number": 3.07, "oxygen_bond_angstrom": 1.558, "share_of_its_oxygens_on_Si": 0.18, "share_of_its_oxygens_on_Hf": 0.82}, "Sr": {"effective_coordination_number": 4.27, "oxygen_bond_angstrom": 2.497, "share_of_its_oxygens_on_Si": 0.44, "share_of_its_oxygens_on_Hf": 0.78}}, "Si_O_Si_bridges": 43, "oxygens_on_one_Si": 11, "O_O_bonds": 0}, "structure_from_the_learned_potentials": {"cell_angstrom": [10.5, 10.5, 28.0], "elements": "Si O Si O O O O O O Si O O O O Si Si O Si O Si O O O O Si O Si Si O O Si O O Si Si Si O O O Si O Si O O O Si Si Si Si O O O O O O O O O O O Si Si O O Si O O Si O O O O Hf O O O O O O O O O O O Hf Hf Hf O Hf O O O O O Hf Hf O O Hf O Hf O O O Hf O O O O Hf Hf O O Hf O O O O Hf Hf O O Hf Hf O O Hf O O Hf O O O Hf Hf O O O Hf O Hf O Hf O Be Be Be O Sr O O Be O O O O O Sr Be Be", "tags": "1110101011001010111000011000011000001001101011011110011011100010000111001111212221121112122211122121222212112221222121112112111221111221122122221111111111111111", "positions_angstrom": [[6.088, 9.922, 10.881], [0.069, 0.834, 10.426], [2.497, 8.566, 11.616], [9.895, 1.526, 6.251], [3.817, 2.558, 12.841], [2.95, 8.216, 5.529], [3.838, 8.411, 12.446], [3.954, 6.67, 8.954], [8.873, 3.013, 12.716], [0.205, 0.127, 11.885], [7.539, 0.433, 5.483], [5.524, 9.154, 5.454], [1.52, 7.235, 11.761], [8.316, 4.594, 7.895], [8.171, 9.037, 12.831], [4.426, 3.384, 8.777], [10.082, 4.761, 16.791], [7.235, 4.554, 9.078], [1.932, 2.576, 10.53], [0.412, 2.685, 6.794], [1.203, 8.597, 7.44], [1.874, 0.763, 8.419], [1.94, 2.366, 6.378], [7.372, 6.018, 9.8], [8.155, 6.277, 11.211], [10.326, 4.081, 6.229], [7.068, 9.426, 5.924], [8.041, 10.284, 8.524], [0.317, 2.795, 8.423], [5.406, 8.703, 10.084], [0.751, 3.714, 16.443], [9.375, 7.399, 7.475], [2.1, 6.208, 7.023], [9.219, 7.242, 5.857], [4.06, 9.236, 6.184], [2.875, 1.327, 7.229], [0.219, 1.111, 13.192], [3.12, 4.274, 8.449], [8.546, 5.795, 5.532], [7.614, 3.586, 11.901], [6.425, 9.373, 12.456], [1.636, 7.568, 6.251], [7.952, 7.764, 11.686], [5.764, 4.244, 8.424], [7.66, 3.493, 10.261], [4.895, 2.247, 11.66], [8.265, 1.59, 6.36], [4.126, 8.269, 9.19], [0.536, 6.762, 10.551], [4.608, 3.111, 10.352], [7.448, 10.269, 10.049], [0.289, 7.352, 5.324], [3.415, 0.221, 6.185], [9.776, 5.906, 11.113], [2.829, 8.754, 10.026], [9.588, 9.929, 8.188], [7.512, 5.188, 12.255], [5.131, 0.697, 11.161], [9.448, 9.647, 12.051], [7.849, 1.303, 7.938], [10.303, 8.498, 8.238], [2.657, 5.803, 8.498], [1.429, 5.873, 9.551], [7.112, 9.356, 7.556], [8.732, 4.411, 6.351], [4.313, 8.902, 7.735], [8.168, 8.371, 5.323], [1.073, 1.771, 9.485], [2.666, 0.977, 16.654], [10.467, 8.061, 9.774], [4.19, 2.051, 7.874], [7.878, 3.098, 5.858], [4.436, 7.997, 15.874], [4.703, 1.066, 14.752], [0.645, 6.017, 19.025], [0.697, 2.717, 17.769], [0.7, 4.286, 22.676], [6.226, 3.862, 17.232], [4.201, 4.287, 22.676], [0.701, 9.536, 22.677], [9.453, 1.877, 20.667], [6.398, 8.976, 15.847], [4.87, 3.783, 15.161], [7.701, 9.534, 22.676], [9.232, 1.891, 14.385], [5.99, 7.208, 18.619], [6.521, 0.444, 15.276], [4.202, 9.535, 22.676], [2.276, 6.948, 18.517], [5.952, 9.852, 20.857], [5.95, 1.879, 20.667], [9.452, 9.852, 20.856], [7.661, 0.667, 19.04], [4.667, 8.686, 17.915], [8.189, 4.795, 17.326], [2.45, 8.385, 22.247], [4.198, 7.095, 22.614], [7.613, 5.836, 18.992], [9.452, 3.135, 22.249], [4.134, 3.123, 18.315], [4.202, 5.72, 21.146], [7.703, 4.286, 22.677], [7.704, 7.094, 22.617], [4.203, 1.845, 22.624], [9.552, 7.69, 18.508], [2.451, 4.604, 20.858], [7.514, 8.448, 18.915], [5.868, 0.706, 17.247], [9.452, 4.599, 20.854], [5.952, 3.135, 22.25], [9.452, 8.384, 22.248], [3.146, 6.619, 16.658], [0.701, 7.093, 22.621], [4.203, 0.473, 21.151], [2.446, 7.131, 20.663], [4.215, 5.973, 18.961], [0.702, 1.844, 22.622], [5.486, 7.335, 14.187], [7.303, 7.044, 15.254], [4.228, 4.668, 16.927], [2.453, 1.882, 20.669], [7.499, 5.005, 15.374], [9.591, 1.387, 18.276], [2.451, 3.137, 22.251], [7.296, 2.339, 15.207], [0.843, 0.627, 19.044], [2.502, 1.798, 18.425], [5.953, 4.603, 20.859], [5.952, 7.128, 20.665], [6.159, 2.255, 18.522], [0.979, 8.278, 17.91], [8.621, 6.971, 16.878], [9.527, 1.132, 16.287], [7.703, 0.47, 21.149], [0.701, 5.722, 21.147], [8.214, 2.971, 18.296], [4.159, 0.61, 19.062], [7.702, 1.844, 22.619], [0.703, 0.472, 21.15], [9.359, 9.666, 17.902], [7.704, 5.719, 21.147], [9.455, 7.128, 20.665], [5.951, 8.385, 22.247], [2.453, 9.856, 20.859], [4.474, 2.576, 14.252], [4.867, 10.227, 18.05], [3.517, 0.388, 15.536], [1.607, 9.828, 12.07], [0.767, 9.826, 16.086], [8.496, 8.059, 14.099], [8.059, 0.09, 13.949], [6.479, 3.715, 15.491], [0.362, 3.099, 14.982], [3.214, 9.396, 15.332], [2.316, 4.159, 16.495], [6.295, 2.744, 12.365], [5.742, 6.421, 16.754], [1.396, 3.342, 12.575], [5.216, 8.247, 12.964], [7.94, 9.788, 18.436]]}, "structure_after_r2SCAN": {"cell_angstrom": [10.5, 10.5, 28.0], "elements": "Si O Si O O O O O O Si O O O O Si Si O Si O Si O O O O Si O Si Si O O Si O O Si Si Si O O O Si O Si O O O Si Si Si Si O O O O O O O O O O O Si Si O O Si O O Si O O O O Hf O O O O O O O O O O O Hf Hf Hf O Hf O O O O O Hf Hf O O Hf O Hf O O O Hf O O O O Hf Hf O O Hf O O O O Hf Hf O O Hf Hf O O Hf O O Hf O O O Hf Hf O O O Hf O Hf O Hf O Be Be Be O Sr O O Be O O O O O Sr Be Be", "tags": "1110101011001010111000011000011000001001101011011110011011100010000111001111212221121112122211122121222212112221222121112112111221111221122122221111111111111111", "positions_angstrom": [[6.11, 9.898, 10.875], [0.091, 0.785, 10.393], [2.536, 8.534, 11.594], [9.895, 1.526, 6.251], [3.786, 2.475, 12.775], [2.95, 8.216, 5.529], [3.877, 8.315, 12.406], [3.954, 6.67, 8.954], [8.875, 2.958, 12.649], [0.267, 0.057, 11.826], [7.539, 0.433, 5.483], [5.524, 9.154, 5.454], [1.518, 7.24, 11.757], [8.316, 4.594, 7.895], [8.258, 8.966, 12.77], [4.426, 3.384, 8.777], [10.14, 4.612, 16.701], [7.23, 4.542, 9.064], [1.933, 2.558, 10.515], [0.412, 2.685, 6.794], [1.203, 8.597, 7.44], [1.874, 0.763, 8.419], [1.94, 2.366, 6.378], [7.356, 5.998, 9.788], [8.162, 6.255, 11.172], [10.326, 4.081, 6.229], [7.068, 9.426, 5.924], [8.041, 10.284, 8.524], [0.317, 2.795, 8.423], [5.425, 8.678, 10.081], [0.795, 3.552, 16.356], [9.375, 7.399, 7.475], [2.1, 6.208, 7.023], [9.219, 7.242, 5.857], [4.06, 9.236, 6.184], [2.875, 1.327, 7.229], [0.239, 1.039, 13.123], [3.12, 4.274, 8.449], [8.546, 5.795, 5.532], [7.609, 3.567, 11.88], [6.436, 9.335, 12.448], [1.636, 7.568, 6.251], [7.921, 7.751, 11.607], [5.764, 4.244, 8.424], [7.647, 3.484, 10.247], [4.893, 2.215, 11.621], [8.265, 1.59, 6.36], [4.144, 8.262, 9.18], [0.543, 6.76, 10.544], [4.608, 3.108, 10.342], [7.472, 10.259, 10.058], [0.289, 7.352, 5.324], [3.415, 0.221, 6.185], [9.781, 5.904, 11.095], [2.845, 8.748, 10.008], [9.588, 9.929, 8.188], [7.548, 5.177, 12.25], [5.15, 0.672, 11.128], [9.582, 9.49, 11.992], [7.849, 1.303, 7.938], [10.303, 8.498, 8.238], [2.657, 5.803, 8.498], [1.437, 5.864, 9.558], [7.112, 9.356, 7.556], [8.732, 4.411, 6.351], [4.313, 8.902, 7.735], [8.168, 8.371, 5.323], [1.072, 1.762, 9.471], [2.643, 0.826, 16.398], [10.483, 8.055, 9.766], [4.19, 2.051, 7.874], [7.878, 3.098, 5.858], [4.496, 7.752, 15.641], [4.699, 0.888, 14.561], [0.723, 5.848, 18.808], [0.72, 2.533, 17.658], [0.769, 4.065, 22.447], [6.271, 3.655, 17.076], [4.271, 4.066, 22.447], [0.77, 9.314, 22.447], [9.522, 1.656, 20.438], [6.435, 8.748, 15.622], [4.906, 3.602, 15.033], [7.77, 9.313, 22.446], [9.251, 1.796, 14.28], [6.066, 7.001, 18.389], [6.509, 0.209, 15.036], [4.272, 9.314, 22.447], [2.341, 6.778, 18.276], [6.021, 9.631, 20.627], [6.019, 1.658, 20.438], [9.522, 9.631, 20.626], [7.71, 0.423, 18.814], [4.724, 8.452, 17.703], [8.226, 4.564, 17.148], [2.52, 8.164, 22.018], [4.267, 6.874, 22.385], [7.685, 5.627, 18.784], [9.522, 2.914, 22.02], [4.212, 2.88, 18.159], [4.271, 5.499, 20.917], [7.773, 4.065, 22.448], [7.773, 6.872, 22.388], [4.272, 1.624, 22.394], [9.613, 7.457, 18.262], [2.52, 4.383, 20.629], [7.595, 8.226, 18.72], [5.899, 0.47, 17.015], [9.522, 4.378, 20.625], [6.021, 2.914, 22.021], [9.522, 8.163, 22.018], [3.207, 6.391, 16.434], [0.771, 6.872, 22.391], [4.272, 0.252, 20.922], [2.515, 6.91, 20.434], [4.297, 5.753, 18.737], [0.772, 1.623, 22.393], [5.558, 7.106, 13.958], [7.369, 6.789, 15.008], [4.291, 4.463, 16.801], [2.523, 1.661, 20.439], [7.561, 4.746, 15.196], [9.654, 1.158, 18.097], [2.521, 2.916, 22.022], [7.282, 2.102, 15.078], [0.925, 0.393, 18.828], [2.551, 1.591, 18.197], [6.022, 4.382, 20.629], [6.022, 6.907, 20.435], [6.213, 2.011, 18.304], [1.04, 8.06, 17.616], [8.642, 6.759, 16.663], [9.607, 0.974, 16.122], [7.772, 0.249, 20.92], [0.77, 5.501, 20.918], [8.253, 2.735, 18.108], [4.192, 0.356, 18.826], [7.771, 1.622, 22.389], [0.772, 0.251, 20.921], [9.424, 9.442, 17.671], [7.773, 5.498, 20.918], [9.524, 6.907, 20.436], [6.021, 8.164, 22.017], [2.522, 9.635, 20.63], [4.467, 2.412, 14.154], [4.916, 9.989, 17.814], [3.525, 0.196, 15.329], [1.702, 9.828, 12.063], [0.771, 9.618, 15.785], [8.596, 7.92, 13.991], [8.159, -0.057, 13.809], [6.503, 3.493, 15.349], [0.39, 2.997, 14.883], [3.29, 9.194, 15.19], [2.365, 3.954, 16.448], [6.276, 2.742, 12.343], [5.815, 6.213, 16.531], [1.407, 3.327, 12.549], [5.29, 8.125, 12.818], [8.012, 9.554, 18.21]]}, "run_times": ["melt and quench of 2 cells with the learned potential PET-MAD, 64 runs (160 atoms): 2,404 to 5,234 s each on 4 vCPUs (AMD EPYC, Intel Xeon).", "r²SCAN relaxation, 128 runs (160 atoms): 104 to 851 s each on 16 vCPUs (AMD EPYC, Intel Xeon).", "HSE06 single point, 4 runs (160 atoms): 372 to 573 s each on 16 vCPUs (AMD EPYC, Intel Xeon)."]}